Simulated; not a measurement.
{"formula": "Na2Ru(OH)6", "space_group": "P-3", "property": "Mössbauer parameters", "of": {"nucleus": "99Ru"}, "method": {"name": "r²SCAN+rVV10", "program": "dft", "known_error": "In our tests its isomer shifts missed 11 measured ones by 0.06 mm/s on average, of a range of 1.9."}, "notes": ["The parameters are for atoms at rest. Velocities are for the γ ray of 89.4 keV. The coupling is eQVzz, for the excited level's tabulated quadrupole moment Q of +231 mb (Stone, IAEA, INDC(NDS)-0833, 2021).", "The hyperfine field rests on the calculated magnetic order, leaves out its orbital and dipolar parts, which can be as large, and isn't given as a value. In our tests on two oxides, with parallel spins, it was 0.9 and 2.9 times the measured one.", "The isomer shift is against Ru metal, from the density at the nucleus by a straight line that is fitted to the measured shifts of 11 sites. Four of those are complex ions, which we calculated in salts of our own choice. We haven't compared this nucleus's calculated couplings with measured ones.", "The gradients are those of the magnetic state, whose order, uneven filling of the orbitals or slight distortion can give a site a gradient or an asymmetry that the structure's symmetry forbids.", "The gradient at Ru depends on how its open d shell is filled, which spin–orbit coupling, left out here, can change. In our tests on four salts of Fe with nearly degenerate d orbitals, the splittings were mostly 1.6 to 3 times too large.", "The remaining notes are on the crystal's structure and ground state.", "Without a U, the gap in r²SCAN+rVV10 of a compound with moments on an open d shell can be several times too narrow.", "r²SCAN+rVV10 can choose the wrong magnetic order, or give one to a crystal that really has none."], "caution": "The crystal's structure or ground state is in some doubt; see the notes after the results.", "values": {"sites": {"Ru": {"isomer_shift_mm_per_s": -0.25, "quadrupole_coupling_mm_per_s": -1.82, "Vzz_1e21_V_per_m2": -23.5, "asymmetry": 0.02, "Vzz_axis": "along c", "contact_hyperfine_field_T": null}}}, "structure": {"cell": {"a": 5.801, "c": 4.518}, "sites": [["Na", "2d", "1/3", "2/3", 0.0484], ["Ru", "1a", 0, 0, 0], ["O", "6g", 0.0174, 0.2993, 0.7581], ["H", "6g", 0.1287, 0.3286, 0.5847]], "relaxed_in": "r²SCAN+rVV10", "starting_structure": "a calculated one, made by putting other elements into a structure from the Materials Project or the Crystallography Open Database and relaxing it with the learned potential PET-OMat"}, "ground_state": {"method": "r²SCAN+rVV10", "program": "dft", "energy_above_hull_meV_per_atom": 11, "magnetic_order": "antiferromagnetic"}, "notes_on_the_results": {"notes": ["At Ru the calculation gives a contact hyperfine field of size 38.8 T.", "By Löwdin's projections, Ru's d orbitals hold 6.13 electrons, and dxy + dx²−y² − (dxz + dyz)/2 − dz² is −0.71, with z along the axis of Vzz. These counts move charge from anions to cations, so they compare only between sites with like neighbours, and to about 0.03 electron. A positive imbalance makes Vzz more positive, but uneven p orbitals, which aren't counted, often outweigh it.", "The remaining notes are on the crystal's structure and ground state.", "The ground state leaves out spin–orbit coupling, which is strong on Ru, and can change or remove the moments, and with them the order and any gap."]}, "run_times": {"this_property": ["r²SCAN+rVV10 single point with electric field gradients (30 atoms, 192 k-points, spin-polarised): 17 min on 16 vCPUs (Intel Xeon).", "r²SCAN+rVV10 single point (30 atoms, 192 k-points, spin-polarised): 17 min on 16 vCPUs (Intel Xeon).", "Together these used 8.9 vCPU-hours."]}}